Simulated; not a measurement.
{"formula": "Na5NbO5", "space_group": "C2/c", "property": "electric field gradients and quadrupole couplings", "method": {"name": "r²SCAN", "program": "dft", "known_error": "In our tests on 74 crystals, 83 quadrupole couplings of various elements lay typically 10% from the measured ones, and within 25% four times in five, though small ones can be far off."}, "notes": ["The gradients are for atoms at rest. Vzz is the tensor's principal value of largest size. A coupling is the size of eQVzz/h, for the isotope's tabulated quadrupole moment Q (Stone, IAEA, INDC(NDS)-0833, 2021). A site's number counts its element's sites in the structure's order.", "The remaining notes are on the crystal's structure and ground state.", "In a wide-gap oxide of Ti, V, Nb, Ta, Mo or W, the gap in r²SCAN is typically 0 to 15% below the measured edge of absorption, by our tests."], "caution": "The crystal's structure or ground state is in some doubt; see the notes after the results.", "values": {"sites": {"Na1": {"Vzz_1e21_V_per_m2": -2.04, "asymmetry": 0.75, "Vzz_axis": "along a", "isotope": "23Na", "quadrupole_coupling_size_MHz": 5.13, "highest_NQR_line_MHz": 2.8}, "Na2": {"Vzz_1e21_V_per_m2": -1.63, "asymmetry": 0.4, "Vzz_axis": "towards a neighbouring O", "isotope": "23Na", "quadrupole_coupling_size_MHz": 4.11, "highest_NQR_line_MHz": 2.11}, "Na3": {"Vzz_1e21_V_per_m2": 1.43, "asymmetry": 0.71, "Vzz_axis": "towards a neighbouring O", "isotope": "23Na", "quadrupole_coupling_size_MHz": 3.59, "highest_NQR_line_MHz": 1.94}, "Nb": {"Vzz_1e21_V_per_m2": 9.96, "asymmetry": 0.5, "isotope": "93Nb", "quadrupole_coupling_size_MHz": 77.1, "highest_NQR_line_MHz": 12.6}, "O1": {"Vzz_1e21_V_per_m2": -1.49, "asymmetry": 0.42, "isotope": "17O", "quadrupole_coupling_size_MHz": 0.922, "highest_NQR_line_MHz": 0.268}, "O2": {"Vzz_1e21_V_per_m2": -3.42, "asymmetry": 0.72, "isotope": "17O", "quadrupole_coupling_size_MHz": 2.12, "highest_NQR_line_MHz": 0.586}, "O3": {"Vzz_1e21_V_per_m2": 1.42, "asymmetry": 0.65, "isotope": "17O", "quadrupole_coupling_size_MHz": 0.881, "highest_NQR_line_MHz": 0.247}}}, "structure": {"cell": {"a": 6.268, "b": 10.183, "c": 9.991, "beta": 106.73}, "sites": [["Na", "4e", 0, 0.1689, 0.25], ["Na", "8f", 0.1656, 0.3416, 0.0783], ["Na", "8f", 0.1707, 0.1147, 0.5498], ["Nb", "4e", 0, 0.5918, 0.25], ["O", "4e", 0, 0.406, 0.25], ["O", "8f", 0.132, 0.3295, 0.6182], ["O", "8f", 0.2027, 0.1072, 0.1044]], "relaxed_in": "r²SCAN", "starting_structure": "a measured one from the Crystallography Open Database"}, "ground_state": {"method": "r²SCAN", "program": "dft", "energy_above_hull_meV_per_atom": 0, "magnetic_order": "none"}, "notes_on_the_results": {"notes": ["The remaining notes are on the crystal's structure and ground state.", "Learned potentials relaxed some other structures of this formula and put them higher, and DFT didn't calculate them, so one may still be lower."]}, "run_times": {"this_property": ["r²SCAN single point with electric field gradients (22 atoms, 135 k-points): 8 s on 16 vCPUs (AMD EPYC)."]}}